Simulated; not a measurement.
{"formula": "Zn3In2S6", "space_group": "P3m1", "property": "the gap in a hybrid made for molecules, with unscreened exchange at long range", "method": {"name": "a long-range corrected hybrid, starting from the crystal as relaxed in r²SCAN+rVV10", "program": "dft", "settings": {"hybrid": "LC-wPBE"}, "run_in": "LC-ωPBE", "as_run": ["The DFT code calculated the crystal as relaxed in r²SCAN+rVV10, with no atom moved, in LC-ωPBE, which has no exact exchange at short range and 100% at long range, on PBE."], "in_general": "CAM-B3LYP (Yanai et al., 2004) and LC-ωPBE (Vydrov and Scuseria, 2006) lack a crystal's screening. Spin–orbit coupling and zero-point motion are left out. Allowing for those, in our tests CAM-B3LYP's gaps were 1 to 3 eV too wide in semiconductors and main-group oxides, and LC-ωPBE's 4 to 5, reaching 5 and 7 with partly filled d shells. CAM-B3LYP was within about 1 eV in alkali halides and alkaline-earth fluorides. The DFT code gives the levels and the moments. Our own scripts find the band edges, taking levels between the k-mesh's points from a like hybrid of shorter range."}, "notes": ["The DFT code calculated the crystal as relaxed in r²SCAN+rVV10, with no atom moved, in LC-ωPBE, which has no exact exchange at short range and 100% at long range, on PBE."], "values": {"band_gap_by_LC-ωPBE_in_eV": 5.09}, "structure": {"cell": {"a": 3.859, "c": 18.157}, "sites": [["Zn", "1a", 0, 0, 0], ["Zn", "1a", 0, 0, 0.4221], ["Zn", "1b", "1/3", "2/3", 0.5892], ["In", "1b", "1/3", "2/3", 0.1845], ["In", "1c", "2/3", "1/3", 0.7957], ["S", "1a", 0, 0, 0.2401], ["S", "1a", 0, 0, 0.556], ["S", "1a", 0, 0, 0.8764], ["S", "1b", "1/3", "2/3", 0.0461], ["S", "1b", "1/3", "2/3", 0.3847], ["S", "1b", "1/3", "2/3", 0.7232]], "relaxed_in": "r²SCAN+rVV10", "starting_structure": "a calculated one from the Materials Project"}, "notes_on_the_results": {"notes": ["Band gap (LC-ωPBE): 5.09 eV, direct, at Γ. r²SCAN+rVV10's own gap is 0.32 eV, and direct."]}, "run_times": {"this_calculation": ["LC-ωPBE single point (11 atoms, 98 k-points): 50 s on 16 vCPUs (AMD EPYC).", "The DFT code, double-range-separated hybrid single point with band energies (11 atoms, 98 k-points, bands at 1 k-point): 44 s on 16 vCPUs (AMD EPYC).", "Together these used 25 vCPU-minutes."]}}